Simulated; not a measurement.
{"material": "amorphous SiO₂/largely crystalline HfO₂ with an oxide layer of 75% V and 25% Ta", "family": "dipole layers between amorphous silica and largely crystalline hafnia", "design": {"dopant": "Ta", "codopant": "V", "share": 75}, "added_cations_1e14_per_cm2": {"Ta": 1.81, "V": 5.44}, "method": "Learned potentials made this structure. NEP89 quenched the two films, and PET-MAD relaxed them, and then, with every mass set to 25 u, melted the middle of the stack at 5000 K, held it at 3200 K for 4.5 ps, cooled it to 1400 K in 9 ps and then to 100 K, and relaxed it. r²SCAN at 500 eV (PAW, Γ point, dipole correction) then relaxed it for up to 12 steps, towards 0.12 eV/Å. Atoms tagged 0 stayed where the potentials put them, and those tagged 2 moved as one body. The undoped stacks' and crystalline oxides' values were calculated beforehand in the DFT code, with the same PAW files. A threshold shift is the vacuum step of a blank, which is the same stack with a layer of HfO₂, less this stack's.", "check_against_measurements": "This method missed its check: for six elements, differences between mean shifts were 0.32 V off, where 0.25 was allowed and predicting no change gives 0.44. That supports a large change's direction, and not its size. The other quantities are unchecked. No measured shift was compared for V.", "limits": "There is no silicon channel, gate metal or fixed charge, and the layer was put at the interface by hand. The potentials have no explicit long-range electrostatics. PET-MAD's energies favour large dipoles more than r²SCAN's do, so it probably exaggerates differences between layers. The slab's free faces can set its gap. The melt's height is fixed by an assumed volume for each oxide, which the added thickness mostly repeats.", "note": "This is one small glass. Its step scatters from glass to glass by 0.6 to 1.2 V, depending on the layer, so only the mean of many is a prediction. A state's shares are as the DFT code divides it among the atoms, and another division would give other shares.", "zero_of_the_shifts": "The blank only adds HfO₂ to HfO₂, which should shift nothing, yet its vacuum step lies 0.26 ± 0.05 V from that of the stack with no layer, for an unknown cause. So the zero of these shifts is unsure by about that much, and those from the blank were mostly more negative than the measured ones.", "threshold_shift_of_all_cells_V": {"mean": -0.383, "standard_error": 0.068, "cells": 124, "mean_from_the_stack_with_no_layer": -0.123}, "r2SCAN": {"vacuum_step_hafnia_less_silica_eV": -2.123, "slab_gap_eV": 2.062, "highest_filled_state_shares": {"Si": 0.03, "O": 0.96, "Hf": 0.0, "V": 0.0, "Ta": 0.0}, "lowest_empty_state_shares": {"Si": 0.0, "O": 0.25, "Hf": 0.0, "V": 0.71, "Ta": 0.04}, "threshold_shift_V": 0.75, "largest_force_left_eV_per_angstrom": 0.052, "dopants": {"Ta": {"effective_coordination_number": 4.8, "oxygen_bond_angstrom": 1.903, "share_of_its_oxygens_on_Si": 0.4, "share_of_its_oxygens_on_Hf": 0.2}, "V": {"effective_coordination_number": 3.64, "oxygen_bond_angstrom": 1.703, "share_of_its_oxygens_on_Si": 0.24, "share_of_its_oxygens_on_Hf": 0.33}}, "Si_O_Si_bridges": 43, "oxygens_on_one_Si": 11, "O_O_bonds": 0}, "structure_from_the_learned_potentials": {"cell_angstrom": [10.5, 10.5, 30.0], "elements": "Si Si Si O Si O Si O O O O Si Si Si Si O O Si O Si Si O O Si O Si O O Si O O Si O Si O Si Si O Si Si Si O O O O O O O O Si O O O O Si O O O O O O O O O O O O O O O O O O Hf Hf O O O O O O O O O Hf O O O O O O O O Hf O O O Hf O Hf O O Hf O Hf Hf Hf O O O Hf O O Hf Hf O O Hf O O Hf Hf O O O Hf Hf O O Hf Hf O Hf O O O O Hf Hf O O Hf O O O V O O Ta O O O V O O V O Ta V O O V O O O V O O O O O O", "tags": "1011110001110111010111011010011010000100011100000101010010010000010101112111121121112221222121112212112211222222221122221121211112112121121212211111111111111111111111111111", "positions_angstrom": [[2.818, 6.834, 11.408], [4.583, 10.281, 6.206], [5.554, 6.041, 11.109], [8.834, 10.458, 12.27], [6.823, 6.889, 16.509], [8.203, 4.052, 10.218], [7.96, 3.932, 8.592], [3.571, 0.845, 5.448], [2.392, 4.998, 7.71], [5.158, 4.562, 10.628], [5.843, 6.88, 9.752], [9.06, 0.35, 13.831], [2.43, 1.911, 5.965], [3.256, 1.5, 11.466], [4.492, 3.155, 10.454], [3.102, 0.68, 9.995], [4.439, 0.126, 7.809], [0.354, 5.65, 13.126], [9.932, 1.533, 7.464], [8.348, 5.385, 11.165], [9.786, 10.291, 10.956], [4.358, 6.738, 11.952], [4.771, 2.489, 8.987], [1.932, 9.654, 12.297], [4.846, 2.011, 11.605], [3.667, 1.329, 8.611], [3.039, 6.337, 9.875], [2.744, 3.464, 5.537], [8.448, 7.494, 6.763], [10.454, 6.788, 14.228], [9.4, 9.518, 14.681], [3.612, 7.319, 6.493], [1.676, 6.029, 12.261], [7.721, 10.218, 6.024], [0.664, 5.128, 5.844], [2.115, 6.365, 8.542], [6.062, 6.389, 8.232], [6.957, 5.803, 11.909], [2.249, 4.91, 6.085], [8.604, 1.15, 8.318], [9.87, 1.815, 5.86], [0.8, 0.071, 11.531], [9.937, 8.776, 10.407], [8.674, 6.572, 10.142], [9.361, 3.34, 5.523], [0.924, 1.578, 5.396], [7.606, 2.42, 8.133], [9.434, 7.773, 8.041], [8.337, 8.736, 5.722], [9.856, 7.435, 9.515], [4.711, 6.505, 7.371], [2.884, 3.032, 10.733], [7.852, 10.403, 7.637], [0.625, 4.256, 13.934], [9.651, 4.77, 6.267], [9.295, 4.494, 7.839], [0.686, 6.552, 9.308], [6.132, 10.405, 5.679], [3.072, 6.178, 5.437], [3.021, 3.055, 15.549], [4.128, 8.732, 5.907], [7.008, 7.414, 7.457], [8.808, 6.131, 5.932], [6.715, 4.896, 8.221], [2.352, 7.602, 7.503], [10.297, 1.418, 14.018], [8.712, 0.802, 5.281], [2.314, 8.366, 11.427], [2.51, 1.845, 7.592], [9.144, 0.743, 9.803], [8.359, 6.328, 16.291], [9.539, 5.349, 12.24], [8.65, 1.689, 24.646], [3.128, 6.969, 20.626], [8.408, 0.072, 20.582], [5.124, 1.442, 14.779], [10.414, 4.868, 17.193], [8.62, 3.44, 22.691], [1.88, 6.987, 18.558], [3.684, 5.623, 16.59], [0.965, 8.675, 24.719], [4.436, 6.812, 19.1], [9.887, 5.202, 21.031], [3.812, 1.91, 17.891], [4.774, 5.178, 23.175], [8.653, 8.682, 24.655], [8.617, 10.429, 22.699], [6.725, 8.334, 17.182], [5.894, 3.431, 22.879], [3.404, 1.682, 24.657], [8.622, 6.94, 22.69], [4.542, 1.61, 20.997], [0.65, 6.934, 22.89], [3.405, 3.483, 20.509], [10.299, 3.363, 19.338], [4.434, 8.661, 21.027], [3.405, 8.673, 24.646], [7.364, 6.931, 24.272], [2.091, 1.819, 20.538], [10.03, 5.186, 23.177], [5.134, 3.492, 19.322], [2.711, 0.464, 15.351], [7.358, 3.435, 24.272], [3.37, 6.911, 22.697], [8.553, 6.804, 20.631], [3.095, 10.324, 20.548], [10.03, 8.681, 23.188], [3.364, 10.434, 22.701], [3.365, 3.422, 22.692], [3.403, 5.169, 24.652], [10.03, 1.683, 23.184], [0.963, 1.684, 24.714], [0.96, 5.184, 24.709], [7.361, 10.433, 24.28], [5.551, 8.602, 18.799], [6.17, 5.721, 17.431], [0.642, 3.433, 22.893], [2.114, 10.429, 24.289], [6.214, 8.679, 24.703], [0.643, 10.431, 22.906], [8.623, 3.496, 20.541], [5.944, 5.358, 19.416], [6.209, 5.182, 24.701], [4.398, 10.303, 19.031], [8.65, 5.19, 24.642], [0.645, 5.206, 19.223], [5.645, 1.439, 19.169], [7.328, 5.059, 20.903], [7.38, 1.944, 20.207], [2.113, 6.925, 24.282], [0.399, 8.717, 19.02], [1.71, 10.297, 19.016], [4.773, 1.683, 23.181], [6.877, 7.303, 19.75], [6.211, 1.688, 24.704], [9.77, 1.624, 21.07], [9.899, 6.872, 19.129], [4.781, 8.677, 23.179], [0.556, 1.47, 19.29], [5.889, 10.432, 22.895], [9.668, 10.463, 19.028], [2.114, 3.429, 24.28], [5.896, 6.928, 22.881], [4.544, 5.222, 21.077], [2.044, 5.197, 20.69], [0.685, 2.673, 13.161], [1.398, 9.215, 13.768], [2.441, 2.238, 13.02], [0.38, 8.381, 15.145], [1.15, 1.966, 17.392], [0.095, 2.809, 11.717], [1.83, 8.531, 20.678], [8.763, 4.756, 17.025], [2.405, 4.006, 18.57], [0.166, 8.686, 17.0], [3.417, 1.618, 14.55], [5.868, 3.868, 15.338], [6.743, 2.213, 15.607], [2.606, 2.81, 17.268], [8.098, 4.487, 18.624], [3.227, 0.128, 12.465], [4.887, 5.325, 15.269], [9.439, 8.717, 20.932], [7.788, 1.114, 14.475], [2.078, 7.515, 15.784], [3.018, 7.141, 17.128], [4.021, 5.199, 13.968], [8.328, 3.399, 16.052], [6.532, 1.583, 17.302], [4.045, 8.428, 17.211], [6.776, 10.087, 19.593], [5.964, 6.736, 15.105]]}, "structure_after_r2SCAN": {"cell_angstrom": [10.5, 10.5, 30.0], "elements": "Si Si Si O Si O Si O O O O Si Si Si Si O O Si O Si Si O O Si O Si O O Si O O Si O Si O Si Si O Si Si Si O O O O O O O O Si O O O O Si O O O O O O O O O O O O O O O O O O Hf Hf O O O O O O O O O Hf O O O O O O O O Hf O O O Hf O Hf O O Hf O Hf Hf Hf O O O Hf O O Hf Hf O O Hf O O Hf Hf O O O Hf Hf O O Hf Hf O Hf O O O O Hf Hf O O Hf O O O V O O Ta O O O V O O V O Ta V O O V O O O V O O O O O O", "tags": "1011110001110111010111011010011010000100011100000101010010010000010101112111121121112221222121112212112211222222221122221121211112112121121212211111111111111111111111111111", "positions_angstrom": [[2.863, 6.808, 11.358], [4.583, 10.281, 6.206], [5.586, 6.02, 11.113], [8.945, 10.308, 12.215], [6.75, 6.35, 16.273], [8.191, 4.025, 10.212], [7.96, 3.932, 8.592], [3.571, 0.845, 5.448], [2.392, 4.998, 7.71], [5.22, 4.532, 10.637], [5.848, 6.873, 9.76], [9.12, 0.196, 13.767], [2.43, 1.911, 5.965], [3.187, 1.552, 11.447], [4.489, 3.162, 10.453], [3.078, 0.7, 10.006], [4.439, 0.126, 7.809], [0.37, 5.582, 13.044], [9.932, 1.533, 7.464], [8.354, 5.36, 11.135], [9.858, 10.242, 10.88], [4.375, 6.686, 11.964], [4.771, 2.489, 8.987], [1.965, 9.562, 12.156], [4.786, 2.012, 11.62], [3.667, 1.329, 8.611], [3.068, 6.264, 9.85], [2.744, 3.464, 5.537], [8.448, 7.494, 6.763], [10.335, 6.662, 14.148], [9.492, 9.418, 14.676], [3.612, 7.319, 6.493], [1.673, 6.098, 12.231], [7.721, 10.218, 6.024], [0.664, 5.128, 5.844], [2.115, 6.365, 8.542], [6.062, 6.389, 8.232], [6.989, 5.796, 11.912], [2.249, 4.91, 6.085], [8.604, 1.15, 8.318], [9.87, 1.815, 5.86], [0.882, 0.052, 11.427], [10.036, 8.728, 10.371], [8.676, 6.563, 10.133], [9.361, 3.34, 5.523], [0.924, 1.578, 5.396], [7.606, 2.42, 8.133], [9.434, 7.773, 8.041], [8.337, 8.736, 5.722], [9.87, 7.396, 9.493], [4.711, 6.505, 7.371], [2.875, 3.087, 10.704], [7.852, 10.403, 7.637], [0.697, 4.2, 13.85], [9.651, 4.77, 6.267], [9.295, 4.494, 7.839], [0.693, 6.509, 9.306], [6.132, 10.405, 5.679], [3.072, 6.178, 5.437], [2.961, 2.521, 15.324], [4.128, 8.732, 5.907], [7.008, 7.414, 7.457], [8.808, 6.131, 5.932], [6.715, 4.896, 8.221], [2.352, 7.602, 7.503], [10.26, 1.348, 14.012], [8.712, 0.802, 5.281], [2.464, 8.37, 11.224], [2.51, 1.845, 7.592], [9.167, 0.714, 9.787], [8.308, 5.849, 16.058], [9.583, 5.249, 12.15], [8.637, 1.147, 24.434], [3.142, 6.416, 20.408], [8.403, -0.449, 20.373], [5.041, 0.858, 14.691], [10.348, 4.358, 16.979], [8.606, 2.898, 22.48], [1.885, 6.458, 18.322], [3.585, 5.16, 16.318], [0.952, 8.133, 24.507], [4.459, 6.264, 18.898], [9.889, 4.656, 20.818], [3.805, 1.378, 17.67], [4.761, 4.635, 22.964], [8.64, 8.14, 24.443], [8.604, 9.886, 22.488], [6.657, 7.791, 16.957], [5.881, 2.889, 22.667], [3.391, 1.14, 24.446], [8.609, 6.397, 22.478], [4.528, 1.067, 20.79], [0.636, 6.392, 22.678], [3.388, 2.956, 20.278], [10.27, 2.833, 19.103], [4.442, 8.119, 20.813], [3.392, 8.13, 24.434], [7.35, 6.388, 24.06], [2.084, 1.309, 20.329], [10.017, 4.644, 22.965], [5.123, 2.959, 19.119], [2.624, -0.067, 15.182], [7.345, 2.893, 24.06], [3.357, 6.369, 22.486], [8.551, 6.254, 20.419], [3.105, 9.804, 20.344], [10.017, 8.138, 22.977], [3.351, 9.892, 22.489], [3.352, 2.88, 22.48], [3.39, 4.626, 24.44], [10.017, 1.141, 22.972], [0.95, 1.141, 24.502], [0.947, 4.641, 24.498], [7.348, 9.89, 24.068], [5.548, 8.067, 18.609], [6.152, 5.157, 17.195], [0.629, 2.891, 22.681], [2.101, 9.887, 24.077], [6.201, 8.136, 24.492], [0.63, 9.888, 22.694], [8.615, 2.964, 20.336], [5.951, 4.82, 19.204], [6.196, 4.64, 24.489], [4.4, 9.776, 18.834], [8.637, 4.648, 24.431], [0.635, 4.662, 18.986], [5.643, 0.907, 18.969], [7.316, 4.525, 20.724], [7.374, 1.408, 20.014], [2.1, 6.383, 24.071], [0.391, 8.198, 18.895], [1.709, 9.773, 18.853], [4.76, 1.14, 22.97], [6.895, 6.759, 19.52], [6.198, 1.146, 24.493], [9.769, 1.1, 20.864], [9.914, 6.34, 18.929], [4.768, 8.134, 22.967], [0.558, 0.95, 19.073], [5.876, 9.89, 22.683], [9.668, 9.944, 18.843], [2.101, 2.887, 24.069], [5.882, 6.385, 22.669], [4.536, 4.686, 20.868], [2.039, 4.656, 20.455], [0.648, 2.594, 13.127], [1.37, 8.958, 13.521], [2.347, 2.077, 12.901], [0.427, 8.196, 15.018], [1.12, 1.399, 17.162], [0.02, 2.721, 11.702], [1.837, 7.976, 20.485], [8.692, 4.302, 16.832], [2.387, 3.465, 18.323], [0.21, 8.261, 16.878], [3.375, 1.018, 14.319], [5.706, 3.358, 15.111], [6.636, 1.758, 15.447], [2.58, 2.247, 17.024], [8.078, 4.024, 18.464], [3.246, 0.064, 12.495], [4.765, 4.834, 14.993], [9.441, 8.177, 20.729], [7.714, 0.802, 14.265], [2.104, 7.186, 15.489], [2.945, 6.687, 16.863], [3.964, 4.738, 13.646], [8.213, 2.964, 15.881], [6.538, 1.094, 17.142], [4.014, 7.922, 17.059], [6.782, 9.554, 19.384], [5.88, 6.214, 14.874]]}, "run_times": ["melt and quench of 2 cells with the learned potential PET-MAD, 64 runs (172 atoms): 4,335 to 5,712 s each on 4 vCPUs (AMD EPYC).", "r²SCAN relaxation, 128 runs (172 atoms): 114 to 1,247 s each on 16 vCPUs (AMD EPYC, Intel Xeon).", "HSE06 single point, 4 runs (172 atoms): 740 to 2,369 s each on 16 vCPUs (AMD EPYC, Intel Xeon)."]}